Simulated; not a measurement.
{"formula": "Y2TiGe2", "space_group": "P4/mbm", "property": "plasma frequency and Fermi velocity", "method": {"name": "r²SCAN", "program": "The DFT code and BoltzTraP2 26.3.1", "known_error": "In our tests on 28 metals, its plasma frequencies missed the measured ones by 13% in the median and were mostly too high, most of all in the magnets Fe and FeSn, at 1.7 and 2.6 times the measured."}, "notes": ["BoltzTraP2 interpolated the bands from 135 irreducible k-points. The sums over the Fermi surface are at 300 K, without spin–orbit coupling. The plasma frequency is Drude's, unscreened. All electrons are taken to have one mean free path λ, which isn't calculated. Correlations that make electrons heavier are left out.", "These are the figures of the magnetic order that is given, and can change much with that order.", "The remaining notes are on the crystal's structure and ground state.", "r²SCAN can give a metal moments that are too large, or that the real one lacks, and can choose the wrong order."], "structure": {"cell": {"a": 7.179, "c": 4.25}, "sites": [["Y", "4g", 0.1777, 0.6777, 0], ["Ti", "2b", 0, 0, 0.5], ["Ge", "4h", 0.3739, 0.8739, 0.5]], "relaxed_in": "r²SCAN", "starting_structure": "a calculated one from the Alexandria database"}, "values": {"plasma_frequency_eV": 1.4, "rms_fermi_velocity_1e5_m_per_s": 2.13, "resistivity_times_mean_free_path_1e-16_ohm_m2": 58.1, "lowest_plasma_frequency_eV": 1.26, "highest_plasma_frequency_eV": 1.47, "resistivity_times_mean_free_path_along_best_axis_1e-16_ohm_m2": 52.9, "resistivity_times_mean_free_path_along_worst_axis_1e-16_ohm_m2": 72.4}, "ground_state": {"method": "r²SCAN", "program": "dft", "energy_above_hull_meV_per_atom": 79, "magnetic_order": "antiferromagnetic"}, "notes_on_the_results": {"notes": ["The plasma frequency is 1.47 eV in the ab plane and 1.26 along c, with a root mean square of 1.40. On their own k-mesh, these sums have 0.36 states per eV and atom at the Fermi level.", "The resistivity times λ is 52.9 × 10⁻¹⁶ Ω m² in the ab plane and 72.4 along c, with a harmonic mean of 58.1."]}, "run_times": {"this_property": ["r²SCAN single point with band energies, 5 runs (20 atoms, 200 k-points, spin-polarised): from 26 s (bands at 60 k-points) to 92 s (bands at 320 k-points) on 16 vCPUs, summing to 5.2 min.", "BoltzTraP2, band interpolation and Boltzmann transport, 3 runs (20 atoms, 22 bands): from 3 s (30 irreducible k-points) to 4 s (135 irreducible k-points) on 4 vCPUs (AMD EPYC), summing to 10 s.", "Together these used 84 vCPU-minutes."]}}